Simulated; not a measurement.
{"formula": "Ti6PdGe", "space_group": "Pm-3", "property": "relaxed structure and formation energy", "method": {"name": "r²SCAN", "program": "dft", "known_error": "On alloys and other crystals with few anions or none in our tests, it missed measured formation enthalpies by 0.05 eV per atom and volumes by 1.5% on average. Its competing phases and elements may have used any of our builds. Put on one zero, their energies agreed within 0.13 meV per atom in nine of ten, but about one magnetic run in fifty ended in another state."}, "notes": ["A learned potential took the relaxation's first steps, and DFT finished it. No distortion of lower symmetry was looked for, except any that an order of spins or orbitals brings, so the crystal may be unstable against one.", "The hull is built from a list of measured and predicted phases of these elements, in the same method. Most of those were relaxed by a learned potential and then loosely by DFT, which in a few left the potential's cell as it was.", "In our tests the cohesive energies of 22 transition metals missed by 0.4 eV per atom on average, and a compound carries its elements' errors in proportion.", "The states at the Fermi level are averaged over about 0.1 eV.", "The formation energy is relative to ω-Ti (lower in r²SCAN than its usual form), fcc Pd (ferromagnetic in r²SCAN, unlike the real metal; the moments lower that metal by about 10 meV per Pd atom) and diamond Ge.", "Our list of phases has no other structure of this formula, so none was compared."], "caution": "Some of these results are doubtful; see the notes after them.", "values": {"formation_energy_eV_per_atom": -0.402, "energy_above_hull_meV_per_atom": 21, "cohesive_energy_eV_per_atom": 4.91, "band_gap_eV": 0.0, "states_at_fermi_level_per_eV_per_atom": 1.07, "unenhanced_sommerfeld_coefficient_mJ_per_K2_per_mol_of_atoms": 2.53, "density_g_per_cm3": 6.05, "volume_Å3_per_atom": 15.98, "magnetic_order": "ferromagnetic", "kind_of_order_is_decided_in_this_method": false, "net_moment_μB_per_formula_unit": 0.52, "dimensions_of_bonding": 3, "is_polar": false, "nearest_neighbours_Å": {"Ti–Ti": 2.48, "Ti–Pd": 2.81, "Ti–Ge": 2.83}, "neighbours": {"Ti": "10 Ti (1 at 2.48, 1 at 2.56 and 8 at 3.09 Å), 2 Pd at 2.81 Å and 2 Ge at 2.83 Å", "Pd": "12 Ti at 2.81 Å [icosahedron]", "Ge": "12 Ti at 2.83 Å [icosahedron]"}, "lowest_mixture_of_other_formulas": [{"formula": "Ti3Pd", "space_group": "Pm-3n", "share_of_atoms": 0.5, "formation_energy_eV_per_atom": -0.342, "structure_is_from": "the Materials Project"}, {"formula": "Ti2Ge", "space_group": "P-62m", "share_of_atoms": 0.375, "formation_energy_eV_per_atom": -0.67, "structure_is_from": "Alexandria"}, {"formula": "Ti", "share_of_atoms": 0.125}], "energy_above_that_mixture_meV_per_atom": 21}, "structure": {"cell": {"a": 5.038}, "sites": [["Ti", "6f", 0.2462, 0, 0.5], ["Pd", "1a", 0, 0, 0], ["Ge", "1b", 0.5, 0.5, 0.5]], "relaxed_in": "r²SCAN", "before_relaxation": {"source": "a calculated one from the Alexandria database", "space_group": "Pm-3", "cell": {"a": 5.051}, "sites": [["Ti", "6f", 0.2474, 0, 0.5], ["Pd", "1a", 0, 0, 0], ["Ge", "1b", 0.5, 0.5, 0.5]]}}, "notes_on_the_results": {"notes": ["The relaxed crystal is itself among the listed phases, one from Alexandria.", "The magnetic order is undecided, since the lowest states are too close to rank with confidence. DFT often gives a metal weak moments that the real one lacks, so this one's may not be real."]}, "run_times": {"relaxation_and_ground_state": ["The learned potential PET-MAD, first guess at the structure, which DFT may not use (8 atoms): 13 s on 4 vCPUs (AMD EPYC).", "r²SCAN single point, 8 runs (8 atoms): from 7 s (432 k-points, light settings) to 25 s (432 k-points, spin-polarised, light settings) on 4 vCPUs (AMD EPYC), summing to 2.0 min.", "r²SCAN single point, 2 runs (spin-polarised, light settings): 14 s (8 atoms, 432 k-points) and 21 s (16 atoms, 6×6×6 k-mesh) on 16 vCPUs (AMD EPYC).", "r²SCAN relaxation (8 atoms, 432 k-points, spin-polarised, 4 steps): 10 s on 16 vCPUs (AMD EPYC).", "r²SCAN single point with band energies (8 atoms, 686 k-points, bands at 100 k-points, spin-polarised): 16 s on 16 vCPUs (AMD EPYC).", "Together these used 25 vCPU-minutes."]}}